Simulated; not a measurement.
{"formula": "RbPb2LaCl8", "space_group": "Pmmm", "property": "orbital make-up of the electronic states", "method": {"name": "r²SCAN+rVV10, with Löwdin's projections of the states", "program": "our DFT code", "known_error": "In our tests on 61 crystals, our DFT code and VASP agreed within 0.05 eV on a centre and 1 point on a share nine times in ten, but another choice of orbitals often changes a share by 10 to 60% of itself, and typically moves a centre by 0.1 eV, or by 0.3 for an early metal's d and 0.7 for a metal's p."}, "notes": ["Our DFT code projects the states on free atoms' orbitals, made orthogonal by Löwdin's method, and our own script averages over energy, so counts and shares are approximate.", "A shell's centre is the mean energy of the middle 80% of its filled states, over all its element's atoms, and its marks are the means around their 10% and 90% points. Its count includes its share of the bonds, so a formally empty shell has one too.", "Energies are from the valence-band top, and states are counted down to −12 eV, or −17 for Rb 4p, Pb 6s, Pb 6p, La 5d and Cl 3p. A shell may have gaps between its marks, so its centre is a mean and needn't be a level. Weight in a distant band can pull a mark far out, and the centre too.", "The shares of the highest filled and the lowest empty state are means over any states that are degenerate with them. Those within 0.3 eV can differ, since a flatter band nearby can outweigh that state.", "The rest of the states lies in shells that aren't named, such as most elements' outer s, or in no orbital, as between the atoms. Most metals' empty p shells aren't projected on, so their neighbours' counts and shares take in part of that weight.", "The d shell of La is wide enough to take in part of the neighbours' states, so its weight in the filled states can be too high.", "The f shell of La is empty in the free atom, so its count is mixed in from other states, and its weight in the filled states depends much on the projection.", "r²SCAN puts the empty f levels of La too low, so their share of the lowest empty states can be too high.", "These states are calculated without spin–orbit coupling, which would split Pb 6p and Rb 4p.", "The remaining notes are on the crystal's structure and ground state.", "Without spin–orbit coupling, the gap in r²SCAN+rVV10 of a halide of Tl or Pb is typically about 10% too narrow.", "With spin–orbit coupling a gap in r²SCAN+rVV10 is usually too narrow, so it needn't be nearer the real one than the gap without."], "caution": "The crystal's structure or ground state is in some doubt; see the notes after the results.", "values": {"filled_shells": {"Rb 4p": {"electrons_per_atom": 6.0, "centre_eV": -8.1, "lower_mark_eV": -8.1, "upper_mark_eV": -8.0}, "Pb 6s": {"electrons_per_atom": 2.0, "centre_eV": -5.73, "lower_mark_eV": -7.0, "upper_mark_eV": -0.5}, "Pb 6p": {"electrons_per_atom": 1.2, "centre_eV": null, "lower_mark_eV": null, "upper_mark_eV": -1.3}, "La 5d": {"electrons_per_atom": 1.5, "centre_eV": null, "lower_mark_eV": null, "upper_mark_eV": -1.0}, "La 4f": {"electrons_per_atom": 0.2, "centre_eV": -1.16, "lower_mark_eV": -2.4, "upper_mark_eV": -0.5}, "Cl 3p": {"electrons_per_atom": 5.5, "centre_eV": -1.45, "lower_mark_eV": -2.8, "upper_mark_eV": -0.4}}, "shares_within_0.3_eV_of_the_valence_band_top_percent": {"Cl 3p": 86, "Pb 6s": 12, "Pb 6p": 1, "the rest": 1}, "shares_within_0.3_eV_of_the_conduction_band_bottom_percent": {"Pb 6p": 64, "La 4f": 13, "La 5d": 6, "Cl 3p": 3, "the rest": 14}, "shares_of_the_highest_filled_state_percent": {"Cl 3p": 81, "Pb 6s": 18, "Pb 6p": 1}, "shares_of_the_lowest_empty_state_percent": {"Pb 6p": 74, "La 5d": 7, "Cl 3p": 1, "the rest": 17}}, "structure": {"cell": {"a": 5, "b": 7.106, "c": 9.829}, "sites": [["Rb", "1a", 0, 0, 0], ["Pb", "2t", 0.5, 0.5, 0.2367], ["La", "1c", 0, 0, 0.5], ["Cl", "2o", 0.5, 0.2697, 0], ["Cl", "2p", 0.5, 0.2296, 0.5], ["Cl", "4u", 0, 0.256, 0.2717]], "relaxed_in": "r²SCAN+rVV10", "starting_structure": "a calculated one from the Alexandria database"}, "ground_state": {"method": "r²SCAN+rVV10", "program": "our DFT code", "energy_above_hull_meV_per_atom": 57, "magnetic_order": "none"}, "notes_on_the_results": {"notes": ["Part of Pb 6p lies far down, among the s bands, which pull its lower mark down to −13.7 eV, and can pull its centre too, which comes out at −3.93 eV, so neither is given as a value.", "Part of La 5d lies far down, among the s bands, which pull its lower mark down to −13.7 eV, and can pull its centre too, which comes out at −3.80 eV, so neither is given as a value.", "The highest energy at which Rb 4p holds most of the states is −7.99 eV, and the next band begins 1.10 eV above that.", "The remaining notes are on the crystal's structure and ground state.", "The crystal's relaxation moved far from the starting structure.", "The crystal's relaxation began in space group P2/m with 12 atoms in the primitive cell, and ended within 0.03 Å of the higher symmetry of space group Pmmm."]}, "run_times": {"this_property": ["Our DFT code, r²SCAN+rVV10 single point with density of states (12 atoms, 60 k-points, 528-point k-mesh for the density of states): 49 s on 16 vCPUs (Intel Xeon)."]}}